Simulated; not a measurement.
{"formula": "Ca5CrN5", "space_group": "Pbcm", "property": "altermagnetism and spin splitting", "method": {"name": "r²SCAN", "program": "dft", "known_error": "Its classing of a given order agreed with a second analysis for all 137 antiferromagnets in our tests, and r²SCAN overstated the largest splitting by 40% in the one metal that we set against photoemission (Yang et al., arXiv:2405.12575)."}, "notes": ["These values belong to the calculated collinear order, which may well not be the real one, and another order would have others.", "The splittings leave out spin–orbit coupling, and are between each band and the same band of the other spin at its k-point. A mean splitting is over a mesh of 251 k-points that is skewed to keep off the planes where symmetry allows no splitting. Bands are paired in order of energy, which understates a splitting where they cross.", "The remaining notes are on the crystal's structure and ground state.", "r²SCAN can choose the wrong magnetic order, or give one to a crystal that really has none."], "caution": "The crystal's structure or ground state is in some doubt; see the notes after the results.", "values": {"is_altermagnet": true, "largest_spin_moment_within_a_sphere_μB": 0.73, "wave_type": "d", "mean_splitting_in_the_top_1_eV_of_filled_states_eV": 0.001, "mean_splitting_in_the_bottom_1_eV_of_empty_states_eV": 0.008, "largest_splitting_in_those_filled_states_eV": 0.004, "is_clearly_below_other_sorts_of_order": false, "best_other_order_less_best_altermagnet_meV_per_magnetic_atom": 0.4}, "structure": {"cell": {"a": 5.999, "b": 16.515, "c": 6.717}, "sites": [["Ca", "4c", 0.0432, 0.25, 0], ["Ca", "4d", 0.1842, 0.0805, 0.25], ["Ca", "4d", 0.4924, 0.7375, 0.25], ["Ca", "8e", 0.2972, 0.5769, 0.007], ["Cr", "4d", 0.2841, 0.4066, 0.25], ["N", "4d", 0.005, 0.4407, 0.25], ["N", "4d", 0.1382, 0.6736, 0.25], ["N", "4d", 0.4774, 0.4879, 0.25], ["N", "8e", 0.3576, 0.1542, 0.5304]], "relaxed_in": "r²SCAN", "starting_structure": "a guess, made by putting other elements into another crystal's structure, and relaxing or resizing it with learned potentials"}, "ground_state": {"method": "r²SCAN", "program": "dft", "energy_above_hull_meV_per_atom": 9, "magnetic_order": "antiferromagnetic", "kind_of_order_is_decided_in_this_method": false}, "notes_on_the_results": {"notes": ["In the calculated order, spins are parallel out to 6.00 Å, and opposed in all of the Cr–Cr pairs at 6.17 Å and in none at 6.72 Å. The real crystal's pattern can be another.", "It is an altermagnet, of d-wave type. No translation or inversion takes one spin's atoms to the other's, but a twofold rotation does. So the two spins' bands are split, with a sign that changes across two surfaces through Γ. Of the orders that were searched, the best that isn't an altermagnet lies within 1 meV per Cr of it, which is too close to rank. An order that alternates from cell to cell is no altermagnet. For each of the 7 distinct ways to double the cell, the one that is most like this order was also run, with no atom moved from this order's own relaxed structure. The lowest of those, which alternates across the (010) planes, lies within 1 meV per Cr of it, which is too close to rank. The energy that is given for the best other order counts the lowest of the doubled cells too.", "The remaining notes are on the crystal's structure and ground state.", "The magnetic order is undecided, since the lowest states are too close to rank with confidence.", "Calculated moments can open a gap as narrow as this crystal's in one that is really a metal, as r²SCAN's do in TaSe₂, though a real gap may also be wider."]}, "run_times": {"this_property": ["r²SCAN single point with band energies (44 atoms, 144 k-points, bands at 125 k-points, spin-polarised): 3.3 min on 16 vCPUs (AMD EPYC).", "r²SCAN single point, 8 runs (spin-polarised): from 51 s (44 atoms, 64 k-points) to 2.0 min (88 atoms, 32 k-points) on 16 vCPUs (AMD EPYC), summing to 11 min.", "Together these used 3.9 vCPU-hours."]}}